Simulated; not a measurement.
{"property": "how strain changes a hop's barrier", "host": "3C-SiC", "formula": "SiC", "defect": "an interstitial Ag", "symbol": "Ag_i", "method": "Plane-wave PAW DFT, in a supercell of 256 sites with one k-point away from Γ, Gaussian smearing of 0.01 eV and no symmetry, at 0 K and without vibrations, dispersion or spin–orbit coupling. The starts are the lowest form and the highest saddle of the lowest path for long-range travel that a search with elastic bands had found in r²SCAN, without strain and with an older build. r²SCAN relaxed the atoms to 0.005 eV/Å without strain, and to 0.01 at each strain of the series. The saddle, to twice those forces, came from a minimum-mode search that tested its curvature and order once but not its ends, and was mostly followed by relaxations across that mode and our own Newton steps along it. HSE06 and PBEsol each moved the atoms again, without strain. Each method has its own lattice and elastic constants, and its cutoff's middle is 450 eV in r²SCAN, 390 eV in HSE06 and 390 eV in PBEsol. Each relaxed cell was searched for lower electronic states. A strained one starts from the unstrained structure and magnetic order, so another form may come lower under strain. Dipoles come from the stress less the perfect supercell's, averaged over the defect's own symmetry. Charged formation energies have Kumagai and Oba's correction, with r²SCAN's static permittivity and its slope in the strain. Their dipoles take the band edge's own slope, in place of the program's estimated offset. A barrier is a plain difference of energies.", "known_error": "This kind missed its check against measurements. The main methods missed five measured migration volumes, all small, by 93% of their mean size on average. Only one was in a host with a gap, germanium, where r²SCAN has the right sign but over twice the size. No saddle's anisotropy was checked. A migration volume can depend on the supercell's size, mostly in oxides and Ge. In r²SCAN a larger supercell changed 13 of 77 migration volumes by over 10% and 0.5 Å³, with a median of 19% among those. Ten of them were among the 32 in oxides, and two among the five in Ge.", "definitions": "Strain and stress are positive in tension. The conventional cell's a lies along x and its b in the plane of x and y, and tensors are listed as xx, yy, zz, yz, xz and xy. The elastic dipole is minus the formation energy's slope in the strain, with the atoms' chemical potentials fixed. The relaxation volume is that energy's slope in the pressure, where 1 Å³ is 6.24 meV/GPa. It's the crystal's change of volume at a fixed number of sites. An atom's listed neighbours are only its nearest, and may leave out bonds that are over about a tenth longer. A charged defect's values depend on where its electrons go, and have the Fermi level tied to the valence band's top unless they name the conduction band. Where a strain splits either edge, dipoles and slopes take its mean. The barrier is the saddle's energy over the lowest form's, which needn't lie beside it, and leaves out the defect's formation. The migration dipole is the saddle's less the mean over the lowest form's orientations, and a positive migration volume means that pressure raises the barrier. Under biaxial strain the crystal is a film on the named plane with a free face, and under uniaxial stress a bar along the named direction with free sides, both by linear elasticity. Slopes are for the printed orientation under each equivalent plane or direction. The series takes at each sign the one that lowers the energy most, as if the defect could turn, and does so for the form and the saddle separately, so it gives the easiest copy of this hop, which needn't be enough for long-range travel. The barrier's slopes hold only while a strain splits the lowest form's orientations by less than kT.", "notes": ["Another form lay within 0.15 eV of the lowest, and could fall below it under strain.", "This charge needn't be the stable one at a given Fermi level."], "host_crystal": {"space_group": "F-43m", "a_b_c_Å": {"r²SCAN": [4.357, 4.357, 4.357], "HSE06": [4.349, 4.349, 4.349], "PBEsol": [4.356, 4.356, 4.356]}, "volume_per_atom_Å3": {"r²SCAN": 10.34, "HSE06": 10.28, "PBEsol": 10.33}, "bulk_modulus_GPa": {"r²SCAN": 226, "HSE06": 232, "PBEsol": 221}, "elastic_constants_in_r²SCAN_GPa": {"C11": 413, "C12": 133, "C44": 260}, "band_gap_eV": {"r²SCAN": 1.72, "HSE06": 2.22, "PBEsol": 1.24}, "gap_under_pressure_meV_per_GPa": {"r²SCAN": -2.8, "HSE06": -2.6, "PBEsol": -4.0}}, "lowest_form": {"charge": 1, "net_spin_μB": 0, "structure_in_r²SCAN": {"point_group_within_0.04_Å": "-43m", "in_words": "One Ag lies between the sites, with 4 C at 2.07 Å and 6 Si at 2.36 Å.", "nearest_atoms_Å": ["Ag 0.00 0.00 0.00", "C -1.20 -1.20 -1.20", "C 1.20 1.20 -1.20", "C 1.20 -1.20 1.20", "C -1.20 1.20 1.20", "Si 0.00 0.00 2.36", "Si 0.00 0.00 -2.36", "Si 0.00 -2.36 0.00", "Si 2.36 0.00 0.00", "Si -2.36 0.00 0.00", "Si 0.00 2.36 0.00"]}, "Bader_charges_and_volumes_in_r²SCAN": "Ag +0.00 e and 12.6 Å³; the perfect host's C -2.89 e and 16.4 Å³; the perfect host's Si +2.89 e and 4.2 Å³", "elastic_dipole_eV": {"r²SCAN": [28.3, 28.3, 28.3, 0.0, 0.0, 0.0], "HSE06": [28.1, 28.1, 28.1, 0.0, 0.0, 0.0], "PBEsol": [27.0, 27.0, 27.0, 0.0, 0.0, 0.0]}, "relaxation_volume_Å3": {"r²SCAN": 20.1, "HSE06": 19.4, "PBEsol": 19.6}, "relaxation_volume_with_the_Fermi_level_at_the_conduction_band_Å3": {"r²SCAN": 19.6, "HSE06": 19.0, "PBEsol": 18.9}}, "saddle": {"charge": 1, "net_spin_μB": 0, "structure_in_r²SCAN": {"point_group_within_0.04_Å": "m", "in_words": "One Ag lies between the sites, with 1 C at 2.02 Å, 2 Si at 2.10 to 2.20 Å, 2 C at 2.29 Å and 2 Si at 2.38 Å. One Si has 1 C at 1.75 Å, 2 C at 1.96 Å and 1 Ag at 2.10 Å, and lies 0.79 Å from a site of Si, which in the perfect crystal has 4 neighbours at a mean 1.89 Å. The host's other largest moves are C by 0.51 Å and Si by 0.37 Å.", "nearest_atoms_Å": ["Si 0.73 -0.14 -0.73", "Ag -0.73 0.14 0.73", "C 1.45 -1.57 -1.45", "C 1.46 0.78 0.84", "C -0.84 0.78 -1.46", "C -1.17 -1.79 1.17", "Si -2.21 -0.55 2.21", "Si -2.02 1.88 -0.24", "Si 0.24 1.88 2.02"]}, "Bader_charges_and_volumes_in_r²SCAN": "Ag -0.08 e and 13.5 Å³; Si +2.64 e and 5.2 Å³", "elastic_dipole_eV": {"r²SCAN": [30.0, 28.8, 30.0, -7.4, -14.0, 7.4], "HSE06": [29.6, 28.6, 29.6, -7.4, -14.1, 7.4], "PBEsol": [28.0, 26.6, 28.0, -6.9, -13.1, 6.9]}, "relaxation_volume_Å3": {"r²SCAN": 20.9, "HSE06": 20.2, "PBEsol": 19.9}, "relaxation_volume_with_the_Fermi_level_at_the_conduction_band_Å3": {"r²SCAN": 20.5, "HSE06": 19.8, "PBEsol": 19.3}}, "hop": {"largest_moves_between_its_ends": "Ag by (1.7, 0.0, 1.7) Å", "barrier_eV": {"r²SCAN": 1.03, "HSE06": 1.11, "PBEsol": 0.99}, "migration_dipole_eV": {"r²SCAN": [1.6, 0.5, 1.6, -7.4, -14.0, 7.4], "HSE06": [1.5, 0.5, 1.5, -7.4, -14.1, 7.4], "PBEsol": [1.0, -0.4, 1.0, -6.9, -13.1, 6.9]}, "migration_volume_Å3": {"r²SCAN": 0.9, "HSE06": 0.8, "PBEsol": 0.4}, "slopes_of_the_barrier": {"meV_per_%_of_biaxial_strain": {"(0 0 1), (1 0 0)": {"r²SCAN": -11, "HSE06": -10, "PBEsol": 1}, "(0 1 0)": {"r²SCAN": -30, "HSE06": -27, "PBEsol": -22}}, "meV_per_%_of_strain_under_uniaxial_stress": {"[1 1 0], [0 1 -1]": {"r²SCAN": -75, "HSE06": -75, "PBEsol": -64}, "[1 -1 0], [0 1 1]": {"r²SCAN": 64, "HSE06": 64, "PBEsol": 65}, "[1 0 -1]": {"r²SCAN": -147, "HSE06": -147, "PBEsol": -135}, "[1 0 1]": {"r²SCAN": 116, "HSE06": 118, "PBEsol": 111}}}, "classical_rates_with_an_assumed_prefactor_of_1e13_per_s": {"at_400_°C": {"log10_of_hops_per_s": {"r²SCAN": 5.3, "HSE06": 4.7, "PBEsol": 5.6}, "factor_at_1_GPa_of_pressure": {"r²SCAN": 0.91, "HSE06": 0.92, "PBEsol": 0.96}, "range_of_the_methods_in_decades": 0.9}, "at_1000_°C": {"log10_of_hops_per_s": {"r²SCAN": 8.9, "HSE06": 8.6, "PBEsol": 9.1}, "factor_at_1_GPa_of_pressure": {"r²SCAN": 0.95, "HSE06": 0.95, "PBEsol": 0.98}, "range_of_the_methods_in_decades": 0.5}}}, "agreement_of_the_methods": "Each of the defect's volumes and slopes has 3 methods. Of the 11 that aren't close to zero, they differ on the sign of 1 (the biaxial slope for the barrier on (0 0 1)), and their range is a median 6% of the largest size.", "series_in_r²SCAN": {"hydrostatic_pressure": {"volume_change_%": [-1.5, 0.0, 1.5], "pressure_GPa": [3.5, 0.0, -3.29], "lowest_form": {"mean_distance_from_Ag_to_its_4_nearest_C_Å": [2.06, 2.07, 2.079]}, "saddle": {"mean_distance_from_Ag_to_its_1_nearest_C_Å": [2.01, 2.021, 2.031]}, "barrier_eV": [1.045, 1.028, 1.007]}, "biaxial_strain_on_(0 0 1)_unless_another_is_named": {"strain_%": [-2.0, -1.0, 0.0, 1.0, 2.0], "stress_GPa": [-9.86, -4.76, 0.0, 4.44, 8.59], "volume_change_per_unit_strain": 1.35, "lowest_form": {"mean_distance_from_Ag_to_its_4_nearest_C_Å": [2.053, 2.061, 2.07, 2.078, 2.086]}, "saddle": {"plane": ["(0 0 1)", "(0 0 1)", null, "(0 1 0)", "(0 1 0)"], "mean_distance_from_Ag_to_its_1_nearest_C_Å": [1.994, 2.008, 2.021, 2.024, 2.027]}, "barrier_eV": [1.02, 1.032, 1.028, 0.994, 0.951]}, "uniaxial_stress_along_[1 1 0]_unless_another_is_named": {"strain_%": [-1.0, 0.0, 1.0], "stress_GPa": [-5.02, 0.0, 4.75], "volume_change_per_unit_strain": 0.72, "lowest_form": {"mean_distance_from_Ag_to_its_4_nearest_C_Å": [2.066, 2.07, 2.075]}, "saddle": {"direction": ["[1 0 1]", null, "[1 0 -1]"], "mean_distance_from_Ag_to_its_1_nearest_C_Å": [2.012, 2.021, 2.016]}, "barrier_eV": [0.917, 1.028, 0.891]}}, "run_times": ["r²SCAN relaxation and search for lower states of the perfect supercell, in the DFT code (256 atoms): 128 s on 8 vCPUs (AMD EPYC).", "r²SCAN relaxation and search for lower states, in the DFT code (257 atoms): 814 s on 8 vCPUs (Intel Xeon).", "r²SCAN relaxations and searches for lower states under strain of the perfect supercell, in the DFT code, 6 runs (256 atoms): 185 to 572 s each on 8 vCPUs (AMD EPYC).", "r²SCAN relaxations and searches for lower states under strain, in the DFT code (257 atoms): 1,234 s on 8 vCPUs (AMD EPYC).", "r²SCAN saddle search and search for lower states, in the DFT code (257 atoms): 909 s on 8 vCPUs (AMD EPYC).", "r²SCAN saddle searches and searches for lower states under strain, in the DFT code (257 atoms): 2,265 s on 8 vCPUs (AMD EPYC).", "HSE06 relaxation and search for lower states of the perfect supercell, in the DFT code (256 atoms): 32 s on one H200.", "HSE06 relaxation and search for lower states, in the DFT code (257 atoms): 678 s on 16 vCPUs (AMD EPYC).", "HSE06 saddle search and search for lower states, in the DFT code (257 atoms): 2,376 s on 16 vCPUs (Intel Xeon).", "PBEsol relaxation and search for lower states of the perfect supercell, in the DFT code (256 atoms): 73 s on 8 vCPUs (AMD EPYC).", "PBEsol relaxation and search for lower states, in the DFT code (257 atoms): 273 s on 8 vCPUs (Intel Xeon).", "PBEsol saddle search and search for lower states, in the DFT code (257 atoms): 302 s on 8 vCPUs (Intel Xeon)."]}